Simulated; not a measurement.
{"formula": "Ba2TaO3N", "space_group": "Cmcm", "property": "Seebeck coefficient against doping and temperature", "of": {"carriers": "electrons"}, "method": {"name": "Boltzmann equation at a constant relaxation time, on r²SCAN's bands with spin–orbit coupling", "program": "The DFT code and BoltzTraP2 26.3.1", "known_error": "In our only tests with gaps over 1 eV in r²SCAN, on three oxides and TiCoSb, whose gaps reach 2.2 eV, it fell short of all 14 measured coefficients, typically by a third."}, "notes": ["BoltzTraP2 interpolated the bands from 178 k-points that symmetry leaves distinct, and misses further points near the edges by about 1 meV.", "Each mass is that of one parabolic band with as many electrons and the same conductivity or Seebeck coefficient.", "While one sign of carrier conducts, the coefficient depends on how the relaxation time changes with energy, and not on its length. The second set of values has scattering in proportion to the density of states, which in doped crystals missed measurements by more, nearly always falling short, and sometimes had the wrong sign.", "The highest power factor is sought among the dopings of 10¹⁷ to 10²¹ per cm³ that give the coefficient the carriers' own sign, and leave the Fermi level within 0.5 eV of the gap.", "Doping only moves the Fermi level in the static crystal's bands, which is crude at 10²¹ per cm³. Phonon drag and polarons are left out, and whether the crystal can be so doped or so heated isn't calculated.", "The remaining notes are on the crystal's structure and ground state.", "The gap in r²SCAN is typically 20 to 30% too narrow, by our tests."], "caution": "Some of these results are doubtful; see the notes after them.", "structure": {"cell": {"a": 13.396, "b": 5.854, "c": 5.817}, "sites": [["Ba", "8g", 0.1454, 0.2383, 0.25], ["Ta", "4c", 0, 0.7306, 0.25], ["O", "4a", 0, 0, 0], ["O", "8g", 0.1504, 0.7615, 0.25], ["N", "4b", 0, 0.5, 0]], "relaxed_in": "r²SCAN", "starting_structure": "a calculated one from the Open Quantum Materials Database"}, "values": {"net_doping_per_cm3": [1e+18, 1e+19, 1e+20, 1e+21], "seebeck_coefficient_microvolt_per_K": {"300 K": [-479, -281, -92, null], "600 K": [-540, -342, -146, null], "900 K": [-575, -377, -181, null]}, "seebeck_coefficient_with_scattering_by_density_of_states_microvolt_per_K": {"300 K": [-464, -269, -87, null], "600 K": [-530, -332, -138, null], "900 K": [-565, -367, -170, null]}, "seebeck_coefficient_by_axis_microvolt_per_K": {"a": {"300 K": [-392, -194, -18, null], "600 K": [-454, -256, -66, null], "900 K": [-499, -307, -127, null]}, "b": {"300 K": [-479, -281, -93, null], "600 K": [-541, -343, -147, null], "900 K": [-576, -378, -182, null]}, "c": {"300 K": [-478, -280, -92, null], "600 K": [-539, -341, -146, null], "900 K": [-574, -377, -180, null]}}, "conductivity_over_relaxation_time_1e18_per_ohm_m_s": {"300 K": [0.084, 0.83, 8.0, null], "600 K": [0.08, 0.8, 7.8, null], "900 K": [0.077, 0.77, 7.5, null]}, "conductivity_over_relaxation_time_by_axis_1e18_per_ohm_m_s": {"a": {"300 K": [0.00015, 0.0013, 0.0049, null], "600 K": [7.3e-05, 0.00069, 0.0039, null], "900 K": [4.8e-05, 0.00046, 0.0032, null]}, "b": {"300 K": [0.097, 0.97, 9.4, null], "600 K": [0.093, 0.93, 9.1, null], "900 K": [0.09, 0.9, 8.8, null]}, "c": {"300 K": [0.15, 1.5, 15, null], "600 K": [0.15, 1.5, 14, null], "900 K": [0.14, 1.4, 14, null]}}, "undoped_seebeck_coefficient_microvolt_per_K": {"900 K": -260}, "undoped_seebeck_coefficient_with_scattering_by_density_of_states_microvolt_per_K": {"900 K": -514}, "undoped_seebeck_coefficient_by_axis_microvolt_per_K": {"a": {"900 K": -591}, "b": {"900 K": -395}, "c": {"900 K": -187}}, "undoped_conductivity_over_relaxation_time_1e18_per_ohm_m_s": {"900 K": 0.0025}, "undoped_conductivity_over_relaxation_time_by_axis_1e18_per_ohm_m_s": {"a": {"900 K": 1.2e-06}, "b": {"900 K": 0.0026}, "c": {"900 K": 0.0049}}, "undoped_carriers_of_each_sign_per_cm3": {"900 K": 2.1e+16}, "fermi_level_above_the_conduction_band_bottom_eV": {"300 K": [-0.09, -0.02, 0.07, null], "600 K": [-0.22, -0.09, 0.06, null], "900 K": [-0.36, -0.18, 0.03, null]}, "conductivity_mass_in_electron_masses": {"300 K": [0.34, 0.34, 0.35, null], "600 K": [0.35, 0.35, 0.36, null], "900 K": [0.37, 0.37, 0.38, null]}, "seebeck_mass_in_electron_masses": {"300 K": [0.89, 0.87, 0.71, null], "600 K": [0.72, 0.71, 0.64, null], "900 K": [0.63, 0.63, 0.58, null]}, "highest_power_factor_over_relaxation_time_1e10_W_per_m_K2_s": {"300 K": 8.8, "600 K": 17, "900 K": 24}, "doping_at_that_power_factor_per_cm3": {"300 K": 4e+19, "600 K": 7e+19, "900 K": 1e+20}, "seebeck_coefficient_at_that_power_factor_microvolt_per_K": {"300 K": -167, "600 K": -172, "900 K": -171}, "gap_of_these_bands_eV": 1.37}, "ground_state": {"method": "r²SCAN", "program": "dft", "energy_above_hull_meV_per_atom": 0, "magnetic_order": "none"}, "notes_on_the_results": {"notes": ["The bands have a gap of 1.37 eV, against a gap of 1.39 eV without spin–orbit coupling.", "Within 0.3 eV of their bottom, the conduction bands have minima at Γ (one valley).", "The undoped values hang on the gap, and the coefficient above all on the assumption that electrons and holes have the same relaxation time. At 900 K they hold only for a perfect crystal, since a real one's defects can outnumber so few carriers. At 300 and 600 K the gap is too wide for the sums to give them.", "A null Seebeck coefficient at one doping is where the Fermi level would lie over 0.5 eV beyond the gap, which wasn't calculated.", "The values without an axis are for grains of all orientations side by side. It can conduct under 5% as well along a as it does at best, so the coefficient there is of little use, and a few carriers of the other sign can set it."]}, "run_times": {"this_property": ["r²SCAN+SOC single point with band energies, 3 runs (14 atoms, 36 k-points): from 16 s (bands at 42 k-points) to 33 s (bands at 89 k-points) on 16 vCPUs (AMD EPYC), summing to 72 s.", "BoltzTraP2, band interpolation and Boltzmann transport (14 atoms, 6 bands, 178 irreducible k-points): 3 s on 4 vCPUs (AMD EPYC).", "BoltzTraP2, band interpolation and search for valleys (14 atoms, 6 bands, 178 irreducible k-points): 2 s on 4 vCPUs (AMD EPYC).", "Together these used 20 vCPU-minutes."]}}